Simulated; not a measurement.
{"formula": "SrAl4Sb2O12", "space_group": "I4/m", "property": "Seebeck coefficient against doping and temperature", "of": {"carriers": "electrons"}, "method": {"name": "Boltzmann equation at a constant relaxation time, on HSE06's bands with spin–orbit coupling, as our own script fitted them to its levels and r²SCAN's", "program": "The DFT code and BoltzTraP2 26.3.1", "known_error": "In our only tests with gaps over 1 eV in r²SCAN, on three oxides and TiCoSb, whose gaps reach 2.2 eV, it fell short of all 14 measured coefficients, typically by a third."}, "notes": ["BoltzTraP2 interpolated the bands from 60 k-points that symmetry leaves distinct, and misses further points near the edges by about 2 meV.", "Each mass is that of one parabolic band with as many electrons and the same conductivity or Seebeck coefficient.", "The values without an axis are for grains of all orientations side by side.", "While one sign of carrier conducts, the coefficient depends on how the relaxation time changes with energy, and not on its length. The second set of values has scattering in proportion to the density of states, which in doped crystals missed measurements by more, nearly always falling short, and sometimes had the wrong sign.", "The highest power factor is sought among the dopings of 10¹⁷ to 10²¹ per cm³ that give the coefficient the carriers' own sign, and leave the Fermi level within 0.5 eV of the gap.", "Doping only moves the Fermi level in the static crystal's bands, which is crude at 10²¹ per cm³. Phonon drag and polarons are left out, and whether the crystal can be so doped or so heated isn't calculated.", "The remaining notes are on the crystal's structure and ground state.", "The gap in r²SCAN is typically 20 to 30% too narrow, by our tests."], "caution": "Some of these results are doubtful; see the notes after them.", "values": {"net_doping_per_cm3": [1e+18, 1e+19, 1e+20, 1e+21], "seebeck_coefficient_microvolt_per_K": {"300 K": [-383, -195, -60, null], "600 K": [-474, -280, -111, null], "900 K": [-528, -332, -151, null]}, "seebeck_coefficient_with_scattering_by_density_of_states_microvolt_per_K": {"300 K": [-333, -152, -36, null], "600 K": [-423, -231, -72, null], "900 K": [-475, -279, -104, null]}, "seebeck_coefficient_by_axis_microvolt_per_K": {"a": {"300 K": [-383, -195, -60, null], "600 K": [-474, -279, -111, null], "900 K": [-528, -332, -151, null]}, "c": {"300 K": [-383, -195, -60, null], "600 K": [-474, -280, -111, null], "900 K": [-528, -332, -151, null]}}, "conductivity_over_relaxation_time_1e18_per_ohm_m_s": {"300 K": [0.065, 0.64, 6.0, null], "600 K": [0.062, 0.62, 5.8, null], "900 K": [0.059, 0.59, 5.6, null]}, "conductivity_over_relaxation_time_by_axis_1e18_per_ohm_m_s": {"a": {"300 K": [0.062, 0.62, 5.8, null], "600 K": [0.06, 0.59, 5.6, null], "900 K": [0.057, 0.57, 5.4, null]}, "c": {"300 K": [0.069, 0.68, 6.4, null], "600 K": [0.066, 0.66, 6.2, null], "900 K": [0.063, 0.63, 6.0, null]}}, "fermi_level_above_the_conduction_band_bottom_eV": {"300 K": [-0.05, 0.02, 0.17, null], "600 K": [-0.15, -0.03, 0.16, null], "900 K": [-0.28, -0.1, 0.14, null]}, "conductivity_mass_in_electron_masses": {"300 K": [0.44, 0.44, 0.47, null], "600 K": [0.45, 0.46, 0.48, null], "900 K": [0.48, 0.48, 0.5, null]}, "seebeck_mass_in_electron_masses": {"300 K": [0.42, 0.43, 0.44, null], "600 K": [0.43, 0.43, 0.44, null], "900 K": [0.44, 0.44, 0.44, null]}, "highest_power_factor_over_relaxation_time_1e10_W_per_m_K2_s": {"300 K": 2.7, "600 K": 7.3, "900 K": 13}, "doping_at_that_power_factor_per_cm3": {"300 K": 3e+19, "600 K": 7e+19, "900 K": 1e+20}, "seebeck_coefficient_at_that_power_factor_microvolt_per_K": {"300 K": -130, "600 K": -137, "900 K": -139}, "gap_of_these_bands_eV": 5.3}, "structure": {"cell": {"a": 9.792, "c": 8.779}, "sites": [["Sr", "4e", 0, 0, 0.224], ["Al", "16i", 0.1489, 0.3334, 0.1658], ["Sb", "8h", 0.1648, 0.6488, 0], ["O", "8h", 0.1489, 0.1981, 0], ["O", "8h", 0.1584, 0.4513, 0], ["O", "16i", 0.0395, 0.6679, 0.174], ["O", "16i", 0.1543, 0.1986, 0.3304]], "relaxed_in": "r²SCAN", "starting_structure": "a guess, made by putting other elements into another crystal's structure, and relaxing or resizing it with learned potentials"}, "ground_state": {"method": "r²SCAN", "program": "dft", "energy_above_hull_meV_per_atom": 1, "magnetic_order": "none"}, "notes_on_the_results": {"notes": ["The bands are r²SCAN's, corrected by a fit to HSE06's own levels at 34 k-points. Near the edges the fit misses a point that is left out of it by about 3 meV, on average.", "The bands have a gap of 5.30 eV, against a gap of 4.23 eV in r²SCAN with spin–orbit coupling.", "Within 0.3 eV of their bottom, the conduction bands have minima at Γ (one valley).", "A null Seebeck coefficient at one doping is where the Fermi level would lie over 0.5 eV beyond the gap, which wasn't calculated."]}, "run_times": {"this_property": ["r²SCAN+SOC single point with band energies, 4 runs (38 atoms, 3×3×3 k-mesh): from 22 s (bands at 4 k-points) to 2.0 min (bands at 45 k-points) on 16 vCPUs (Intel Xeon), summing to 4.3 min.", "Gaussian-process model of a hybrid's correction to the bands, 3 runs: 2 s each on 4 vCPUs (Intel Xeon), summing to 6 s.", "HSE06+SOC single point with band energies, 4 runs (38 atoms, 2×2×2 k-mesh, light settings): from 1.8 min to 3.1 min (both of those: bands at 6 k-points) on 32 vCPUs (Intel Xeon), summing to 9.4 min.", "BoltzTraP2, band interpolation and Boltzmann transport (38 atoms, 21 bands, 60 irreducible k-points): 7 s on 4 vCPUs (Intel Xeon).", "BoltzTraP2, band interpolation and search for valleys (38 atoms, 21 bands, 60 irreducible k-points): 3 s on 4 vCPUs (Intel Xeon).", "Together these used 6.2 vCPU-hours."]}}